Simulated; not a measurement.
{"formula": "BaRh2Sn2", "space_group": "I4/mmm", "property": "electric field gradients and quadrupole couplings", "method": {"name": "r²SCAN", "program": "dft", "known_error": "In our tests on 74 crystals, 83 quadrupole couplings of various elements lay typically 10% from the measured ones, and within 25% four times in five, though small ones can be far off."}, "notes": ["The gradients are for atoms at rest. Vzz is the tensor's principal value of largest size. A coupling is the size of eQVzz/h, for the isotope's tabulated quadrupole moment Q (Stone, IAEA, INDC(NDS)-0833, 2021).", "Spin–orbit coupling is left out, which can move the gradients at and beside Sn. In our tests it moved some heavy elements' by next to nothing, and Bi's in Bi₂Se₃ by over half."], "caution": "Some of these results are doubtful; see the notes after them.", "structure": {"cell": {"a": 4.492, "c": 12.04}, "sites": [["Ba", "2a", 0, 0, 0], ["Rh", "4d", 0, 0.5, 0.25], ["Sn", "4e", 0, 0, 0.3603]], "relaxed_in": "r²SCAN", "starting_structure": "a calculated one from the Open Quantum Materials Database"}, "values": {"sites": {"Ba": {"Vzz_1e21_V_per_m2": -10.5, "asymmetry": 0.0, "Vzz_axis": "along c", "isotope": "137Ba", "quadrupole_coupling_size_MHz": 60.1, "highest_NQR_line_MHz": 30.0}, "Rh": {"Vzz_1e21_V_per_m2": -2.09, "asymmetry": 0.0}, "Sn": {"Vzz_1e21_V_per_m2": 8.63, "asymmetry": 0.0}}}, "ground_state": {"method": "r²SCAN", "program": "dft", "energy_above_hull_meV_per_atom": 0, "magnetic_order": "none"}, "notes_on_the_results": {"notes": ["At Rh and Sn, a coarser mesh of k-points may change the gradient by up to a quarter, or by 0.04 × 10²¹ V/m² where it is small."]}, "run_times": {"this_property": ["r²SCAN single point with electric field gradients (5 atoms, 3,888 k-points): 14 s on 16 vCPUs (AMD EPYC).", "r²SCAN single point with electric field gradients (5 atoms, 1,600 k-points): 18 s on 4 vCPUs (AMD EPYC).", "Together these used 4.9 vCPU-minutes."]}}